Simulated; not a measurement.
{"formula": "K3Ag2Cl7", "space_group": "I4/mmm", "property": "orbital make-up of the electronic states", "method": {"name": "r²SCAN+rVV10, with Löwdin's projections of the states", "program": "our DFT code", "known_error": "In our tests on 61 crystals, our DFT code and VASP agreed within 0.05 eV on a centre and 1 point on a share nine times in ten, but another choice of orbitals often changes a share by 10 to 60% of itself, and typically moves a centre by 0.1 eV, or by 0.3 for an early metal's d and 0.7 for a metal's p."}, "notes": ["Our DFT code projects the states on free atoms' orbitals, made orthogonal by Löwdin's method, and our own script averages over energy, so counts and shares are approximate.", "A shell's centre is the mean energy of the middle 80% of its filled states, over all its element's atoms, and its marks are the means around their 10% and 90% points. Its count includes its share of the bonds, so a formally empty shell has one too.", "Energies are from the Fermi level, and states are counted down to −12 eV, or −17 for K 3p and Cl 3p. A shell may have gaps between its marks, so its centre is a mean and needn't be a level. Weight in a distant band can pull a mark far out, and the centre too.", "Densities of states are of both spins, and are converged to about 5%, except beside narrow peaks and in dips. Those at the Fermi level are averaged over about 0.1 eV, so beside a steep edge they take in its tail.", "The empty d shell of K isn't projected on, though those of Ca, Sr and Ba are. So the other atoms' figures take in part of that weight, and can read up to about a fifth higher than they would beside one of those three.", "The rest of the states lies in shells that aren't named, such as most elements' outer s, or in no orbital, as between the atoms. Most metals' empty p shells aren't projected on, so their neighbours' counts and shares take in part of that weight."], "caution": "The crystal's structure or ground state is in some doubt; see the notes after the results.", "values": {"filled_shells": {"K 3p": {"electrons_per_atom": 6.0, "centre_eV": -12.58, "lower_mark_eV": -12.7, "upper_mark_eV": -12.5}, "Ag 4d": {"electrons_per_atom": 9.5, "centre_eV": -3.71, "lower_mark_eV": -5.2, "upper_mark_eV": -1.6}, "Cl 3p": {"electrons_per_atom": 5.6, "centre_eV": -2.4, "lower_mark_eV": -4.8, "upper_mark_eV": -1.2}}, "states_at_the_fermi_level_per_eV_per_atom": 0.17, "mean_states_per_eV_per_atom_in_ranges_from_the_fermi_level": {"−1.5 to 0 eV": 0.51, "−0.3 to 0 eV": 0.18, "0 to 0.3 eV": 0.19, "0 to 1.5 eV": 0.11}, "shares_at_the_fermi_level_percent": {"Cl 3p": 62, "Ag 4d": 35, "the rest": 3}, "states_at_the_fermi_level_per_eV_per_atom_of_its_element": {"Ag 4d": 0.36, "Cl 3p": 0.18}}, "structure": {"cell": {"a": 5.019, "c": 25.287}, "sites": [["K", "2a", 0, 0, 0], ["K", "4e", 0, 0, 0.1795], ["Ag", "4e", 0, 0, 0.4006], ["Cl", "2b", 0, 0, 0.5], ["Cl", "4e", 0, 0, 0.3004], ["Cl", "8g", 0, 0.5, 0.0949]], "relaxed_in": "r²SCAN+rVV10", "starting_structure": "a calculated one from the Alexandria database"}, "ground_state": {"method": "r²SCAN+rVV10", "program": "our DFT code", "energy_above_hull_meV_per_atom": 9, "magnetic_order": "none"}, "notes_on_the_results": {"notes": ["Within 1.5 eV of the Fermi level the density of states, per eV and atom and averaged over about 0.1 eV, is highest (2.07) at the lower end of that range. Within 1.5 eV of the Fermi level it is lowest (0.000) at the upper end of that range.", "The remaining notes are on the crystal's structure and ground state.", "By the formula's charges, there are holes on its Ag or its anions, which r²SCAN+rVV10 may spread too far. So the real crystal may have moments or a gap, as most other salts with such holes do in our calculations."]}, "run_times": {"this_property": ["Our DFT code, r²SCAN+rVV10 single point with density of states (12 atoms, 7×7×7 k-mesh, 13×13×13 k-mesh for the density of states): 43 s on 16 vCPUs (Intel Xeon)."]}}